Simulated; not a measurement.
{"formula": "Ba3MgSb2O9", "space_group": "P6_3/mmc", "property": "the electronic and static permittivities, Born charges and optical vibrations at Γ", "method": {"name": "a repeat of the dielectric response, starting from the crystal as relaxed in r²SCAN", "program": "VASP 6.6.1", "run_in": "r²SCAN", "the_first_calculation_was_run_in": "r²SCAN", "as_run": ["VASP calculated the response to a field from finite fields, and the vibrations at Γ from displacements in r²SCAN, for the crystal as our DFT code relaxed it."], "by_quantity": ["birefringence: r²SCAN, of the electrons alone, at long wavelengths; in size", "refractive index: r²SCAN, of the electrons alone, at long wavelengths"], "the_first_calculation_in_general": "Perturbation theory gives the electronic permittivity and, except in most magnets, the Born charges. Where it can't take the ground state's functional, another stands in. Harmonic vibrations give the ions' part. Against measurements, r²SCAN's electronic permittivity was typically 5% off (HSE06's 2%), at worst 31% high or 66% low, and the top frequency 3%. Across 120 crystals, r²SCAN's static permittivity was typically 4% off below 20, and 21% above. Our DFT code gives the electrons' response and force constants. A repeat uses VASP. Our own scripts take slopes where runs give only forces or Berry phases, impose symmetry and sum rules, find the modes, and apply Gonze and Lee's formulas.", "caveats": ["VASP's response to a field is on a fixed k-mesh, and unlike our DFT code's has no test of its own error."]}, "notes": ["VASP calculated the response to a field from finite fields, and the vibrations at Γ from displacements in r²SCAN, for the crystal as our DFT code relaxed it.", "VASP's response to a field is on a fixed k-mesh, and unlike our DFT code's has no test of its own error. We set its finite fields up to 2.5 times as strong as those from which VASP warns of tunnelling."], "structure": {"cell": {"a": 5.859, "c": 14.459}, "sites": [["Ba", "2b", 0, 0, 0.25], ["Ba", "4f", "1/3", "2/3", 0.0891], ["Mg", "2a", 0, 0, 0], ["Sb", "4f", "1/3", "2/3", 0.6512], ["O", "6h", 0.5185, 0.037, 0.25], ["O", "12k", 0.1692, 0.3384, 0.5837]], "relaxed_in": "r²SCAN", "starting_structure": "a measured one from the Crystallography Open Database"}, "values": {"electronic_permittivity": 3.68, "static_permittivity": 17.1, "refractive_index": 1.918, "birefringence": 0.03, "lowest_optical_vibration_at_Γ_in_cm⁻¹": 57, "highest_vibration_at_Γ_without_the_longitudinal_shift_in_cm⁻¹": 776, "highest_vibration_at_Γ_with_the_longitudinal_shift_in_cm⁻¹": 776}, "notes_on_the_results": {"notes": ["Electronic permittivity ε∞, with the ions held: 3.64 in the plane of a and b and 3.76 along c, with a mean of 3.68. Well below the gap and above the vibrations, the mean gives a refractive index of 1.918, and the birefringence is 0.030, with the higher index for a field along c.", "Born charges in e, as means over directions: Ba1 +2.69, Ba2 +2.80, Mg +2.56, Sb +3.99 (principal values +3.70, +3.70 and +4.57), O1 −2.06 (principal values −2.35, −2.10 and −1.72), O2 −2.11 (principal values −2.58, −1.88 and −1.87).", "Static permittivity, with the ions free and the cell held: 15.7 in the plane of a and b and 19.8 along c, with a mean of 17.1. Of the 13.4 that the ions add to the mean, 4.81 comes from the vibration at 124 cm⁻¹ (kinetic energy 52% Ba, 24% Sb and 23% O), 3.27 from that at 99 cm⁻¹ (50% Ba, 29% Sb and 21% O) and 1.68 from that at 295 cm⁻¹ (67% O, 22% Sb and 11% Mg). The lowest vibration that adds 0.1 or more is at 94 cm⁻¹ (97% Ba), and adds 0.10. The polar vibrations' mean frequency, weighted by what each adds and taken over inverse squares, is 133 cm⁻¹.", "Optical vibrations at Γ, without the longitudinal shift, run from 57 to 776 cm⁻¹, and number 87. The lowest one's kinetic energy is 53% O, 24% Ba and 23% Sb, and the highest one's 95% O. With the field that a long polar wave brings, the polar vibrations reach 750 cm⁻¹ at most, so the highest frequency is still the 776 of one that isn't polar."]}, "run_times": {"this_calculation": ["VASP, r²SCAN finite-field permittivity and Born charges with their ground state (30 atoms, 32 k-points): 3.5 h on 16 vCPUs (AMD EPYC).", "VASP, r²SCAN forces in one displaced cell for Γ phonons, 18 runs (30 atoms, 32 k-points): 4.3 to 14 min each on 16 vCPUs (AMD EPYC), summing to 2.9 h.", "Together these used 103 vCPU-hours."]}}